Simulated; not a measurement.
{"formula": "BaSrCaBr6", "space_group": "P-31c", "property": "electric field gradients and quadrupole couplings", "method": {"name": "r²SCAN+rVV10", "program": "dft", "known_error": "In our tests on 74 crystals, 83 quadrupole couplings of various elements lay typically 10% from the measured ones, and within 25% four times in five, though small ones can be far off."}, "notes": ["The gradients are for atoms at rest. Vzz is the tensor's principal value of largest size. A coupling is the size of eQVzz/h, for the isotope's tabulated quadrupole moment Q (Stone, IAEA, INDC(NDS)-0833, 2021).", "The remaining notes are on the crystal's structure and ground state.", "The gap of a halide in r²SCAN+rVV10 is typically 25 to 35% too narrow, by our tests."], "structure": {"cell": {"a": 7.603, "c": 13.51}, "sites": [["Ba", "2b", 0, 0, 0], ["Sr", "2c", "1/3", "2/3", 0.25], ["Ca", "2d", "2/3", "1/3", 0.25], ["Br", "12i", 0.0146, 0.3636, 0.6279]], "relaxed_in": "r²SCAN+rVV10", "starting_structure": "a calculated one from the Alexandria database"}, "values": {"sites": {"Ba": {"Vzz_1e21_V_per_m2": 2.0, "asymmetry": 0.0, "isotope": "137Ba", "quadrupole_coupling_size_MHz": 11.4, "highest_NQR_line_MHz": 5.71}, "Sr": {"Vzz_1e21_V_per_m2": 1.18, "asymmetry": 0.0, "isotope": "87Sr", "quadrupole_coupling_size_MHz": 8.73, "highest_NQR_line_MHz": 1.46}, "Ca": {"Vzz_1e21_V_per_m2": 0.036, "asymmetry": 0.0, "isotope": "43Ca", "quadrupole_coupling_size_MHz": 0.036, "highest_NQR_line_MHz": 0.008}, "Br": {"Vzz_1e21_V_per_m2": -7.35, "asymmetry": 0.59, "Vzz_axis": "at 82° to its shortest bond (to Ca)", "isotope": "79Br", "quadrupole_coupling_size_MHz": 54.9, "highest_NQR_line_MHz": 29.0}}}, "ground_state": {"method": "r²SCAN+rVV10", "program": "dft", "energy_above_hull_meV_per_atom": 64, "magnetic_order": "none"}, "notes_on_the_results": {"notes": ["By Löwdin's projections, Br's p orbital along the axis of Vzz holds 1.87 electrons, and the two across it 1.81 each on average. These counts move charge from anions to cations, so they compare only between sites with like neighbours, and to about 0.03 electron. In our tests an imbalance of under 0.2 electron followed the gradient poorly."]}, "run_times": {"this_property": ["r²SCAN+rVV10 single point with electric field gradients (18 atoms, 75 k-points): 13 s on 16 vCPUs (Intel Xeon).", "r²SCAN+rVV10 single point (18 atoms, 75 k-points): 21 s on 16 vCPUs (Intel Xeon).", "Together these used 9.1 vCPU-minutes."]}}